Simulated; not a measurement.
{"formula": "C6H4N6O8Pb3", "space_group": "C2/c", "property": "band gap under pressure", "method": {"name": "r²SCAN+rVV10, from cells of slightly less and more volume with the shape and atoms relaxed, at 0 K", "program": "dft", "known_error": "In our tests of r²SCAN on nine mostly stiff crystals without moments, the gap's dE/d ln V was on average 1.0 eV from the measured one and its dE/dP 7 meV per GPa, though a soft crystal's error per GPa can be many times that."}, "notes": ["The slopes leave out spin–orbit coupling, which can change them.", "The remaining notes are on the crystal's structure and ground state.", "The gap in r²SCAN+rVV10 is typically 20 to 30% too narrow, by our tests.", "With spin–orbit coupling a gap in r²SCAN+rVV10 is usually too narrow, so it needn't be nearer the real one than the gap without."], "caution": "The crystal's structure or ground state is in some doubt; see the notes after the results.", "values": {"gap_slope_with_pressure_meV_per_GPa": -96.1, "gap_slope_with_log_volume_eV": 3.08, "least_direct_gap_slope_with_log_volume_eV": 3.08, "hydrostatic_bulk_modulus_GPa": 32.1}, "structure": {"cell": {"a": 16.641, "b": 6.478, "c": 12.402, "beta": 117.24}, "sites": [["Pb", "4e", 0, 0.2092, 0.25], ["Pb", "8f", 0.0625, 0.293, 0.6114], ["C", "8f", 0.1706, 0.0042, 0.9648], ["C", "8f", 0.167, 0.4961, 0.9409], ["C", "8f", 0.2467, 0.1022, 0.3577], ["O", "8f", 0.0413, 0.3465, 0.0955], ["O", "8f", 0.1003, 0.0255, 0.9772], ["O", "8f", 0.0936, 0.4634, 0.8472], ["O", "8f", 0.2468, 0.1816, 0.2651], ["N", "8f", 0.1679, 0.0585, 0.36], ["N", "8f", 0.1709, 0.4299, 0.544], ["N", "8f", 0.2531, 0.0419, 0.0625], ["H", "8f", 0.0972, 0.2781, 0.1096], ["H", "8f", 0.2539, 0.0854, 0.143]], "relaxed_in": "r²SCAN+rVV10", "starting_structure": "a measured one from the Crystallography Open Database"}, "ground_state": {"method": "r²SCAN+rVV10", "program": "dft", "energy_above_hull_meV_per_atom": 9, "band_gap_eV": 3.82, "band_gap_with_spin_orbit_eV": 3.57, "magnetic_order": "none"}, "notes_on_the_results": {"notes": ["With 2% less and more volume (steps of 0.02 in ln V), and the shape and atoms relaxed, the pressure changes by +0.69 and −0.59 GPa, which is a bulk modulus of 32.1 GPa. Each 1% of volume changes a by 0.04%, b by 0.80% and c by 0.16%, and the angles too.", "The r²SCAN+rVV10 gap changes by −60 meV when squeezed and by +63 meV when stretched, so dE/d ln V is 3.08 eV and dE/dP is −96.1 meV per GPa.", "The gap stays direct, so the least direct gap has nearly the same slope.", "The remaining notes are on the crystal's structure and ground state.", "The ground state's band edges weren't searched for again with spin–orbit coupling, so its gap with that may be too wide."]}, "run_times": {"this_property": ["r²SCAN+rVV10 relaxation in a fixed cell, 9 runs (54 atoms, 72 k-points): from 14 s (1 step) to 86 s (6 steps) on 16 vCPUs, summing to 7.1 min.", "r²SCAN+rVV10 single point with band energies, 3 runs (54 atoms, 24 k-points, bands at 26 k-points): 17 to 32 s each on 16 vCPUs, summing to 80 s.", "Together these used 2.2 vCPU-hours."]}}